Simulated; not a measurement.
{"formula": "AgZnCr4Se8", "space_group": "F-43m", "property": "lattice thermal conductivity", "of": {"temperature_K": 600}, "method": {"name": "the phonons' Boltzmann equation with three-phonon, four-phonon and isotope scattering but none by electrons or spins, and wave-like tunnelling between branches, on forces from r²SCAN", "program": "The DFT code, phono3py 4.13 and FourPhonon 1.3, with our own scripts for the force constants", "known_error": "In our test on six metals, against the lattice's part in published calculations that have the electrons' scattering, three came within 15% and three were about 2 to 4 times too high, and four carbides and nitrides that we checked for their high values were 4 to 9 times too high."}, "notes": ["The crystal is taken as perfectly ordered, and any mixing of its elements on one kind of site, as in a solid solution, would usually lower the conductivity, and greatly if their masses differ widely.", "The conductivity is a mean over directions, for the perfect lattice as it is at 0 K, whether or not that survives to this temperature.", "The force constants were fitted to the forces in 56 randomly displaced supercells, without the long-range forces of Born charges, which need a gap.", "The forces are those of the ferromagnetic state that was calculated, at 0 K. Heat that the spins carry is left out, and so is their scattering of phonons. That scattering would lower the lattice's part, above all where the spins are disordered.", "In r²SCAN the crystal has no gap, or one of under 0.1 eV. Heat that electrons carry, which is most of a good metal's, is left out, and so is their scattering of phonons. In our test, InAs, InSb and black phosphorus, whose calculated gaps are under 0.1 eV, came within 13% of their measured conductivities. Cu, TiC and θ-TaN came within 15% of the lattice's part in published calculations that have that scattering, but W was 4 times as high. Al was about 2 to 3.5 times as high as published even without it. TiN, HfN, TaC and NbC, which were checked for their high values, were 4 to 9 times as high as published lattice parts.", "The strongest bonds set the cubic forces' share, which says little of a loosely held atom.", "The carriers' medians are weighted by the heat that each mode carries, and that of the free path needn't be the product of the other two. These medians follow whichever modes still carry the heat, so more scattering can raise them.", "Branches are counted from the lowest at each wavevector.", "The phonons' mesh has 729 wavevectors, and a listed mode's share of the heat is that of all its equivalent wavevectors together. The modes nearest Γ also stand for the longer waves that the mesh misses, so their shares, and those of the lowest frequencies, depend on the mesh.", "Tunnelling between branches is in the conductivity, and is left out of the shares of the heat and of the medians.", "An element's sites are numbered in the order in which the structure lists them.", "The heat capacity and the diffusivity too are the vibrations' alone.", "The supercells' electrons are smeared by 0.2 eV, which weakens any anomaly that comes from the Fermi surface.", "Wavevectors q are in the reciprocal axes of the conventional cell.", "The remaining notes are on the crystal's structure and ground state.", "Without a U, r²SCAN can turn an insulating sulfide or selenide with moments into a metal, as r²SCAN did GaV₄S₈ in our tests, though most such metals had no gap in HSE06 either.", "r²SCAN can give a metal moments that are too large, or that the real one lacks, and can choose the wrong order."], "caution": "Some of these results are doubtful; see the notes after them.", "values": {"conductivity_W_per_m_K": 2.8, "isotopically_pure_conductivity_W_per_m_K": 2.8, "conductivity_in_100_nm_grains_W_per_m_K": 1.8, "frequency_below_which_heat_is_carried_in_100_nm_grains_cm-1": {"50%": 43, "90%": 123}, "percent_of_heat_by_the_lowest_three_branches_in_100_nm_grains": 75, "lattice_thermal_diffusivity_mm2_per_s": 1.5, "isochoric_heat_capacity_MJ_per_m3_K": 1.91, "heat_carriers": {"median_free_path_nm": 56, "median_speed_km_per_s": 2.0, "median_lifetime_ps": 18, "percent_of_heat_capacity_that_carries_half_the_heat": 0.59}, "frequency_below_which_heat_is_carried_cm-1": {"50%": 33, "90%": 101}, "percent_of_heat_by_frequency_cm-1": {"0 to 20": 18, "20 to 40": 39, "40 to 60": 23, "60 to 80": 7, "80 to 100": 3, "100 to 120": 4, "120 to 140": 3, "over 140": 4}, "percent_of_heat_by_branch": {"1": 25, "2": 30, "3": 29, "4": 2, "5": 1, "6": 0, "7 to 42": 13}, "modes_that_carry_the_most_heat": [{"branch": 3, "at": "q = (1/9, 1/9, 1/9)", "equivalent_wavevectors": 8, "frequency_cm-1": 27, "speed_km_per_s": 4.4, "lifetime_ps": 48, "percent_of_heat": 9.6}, {"branch": 3, "at": "q = (1/3, 1/9, 1/9)", "equivalent_wavevectors": 24, "frequency_cm-1": 49, "speed_km_per_s": 4.0, "lifetime_ps": 14, "percent_of_heat": 5.0}, {"branch": 3, "at": "q = (2/9, 0, 0)", "equivalent_wavevectors": 6, "frequency_cm-1": 29, "speed_km_per_s": 4.1, "lifetime_ps": 35, "percent_of_heat": 4.4}, {"branch": 1, "at": "q = (1/9, 1/9, 1/9)", "equivalent_wavevectors": 8, "frequency_cm-1": 12, "speed_km_per_s": 1.9, "lifetime_ps": 110, "percent_of_heat": 4.3}, {"branch": 2, "at": "q = (1/9, 1/9, 1/9)", "equivalent_wavevectors": 8, "frequency_cm-1": 12, "speed_km_per_s": 1.9, "lifetime_ps": 110, "percent_of_heat": 4.3}, {"branch": 1, "at": "q = (2/9, 0, 0)", "equivalent_wavevectors": 6, "frequency_cm-1": 15, "speed_km_per_s": 2.1, "lifetime_ps": 110, "percent_of_heat": 3.8}, {"branch": 2, "at": "q = (2/9, 0, 0)", "equivalent_wavevectors": 6, "frequency_cm-1": 15, "speed_km_per_s": 2.1, "lifetime_ps": 110, "percent_of_heat": 3.8}, {"branch": 2, "at": "q = (1/3, 1/9, 1/9)", "equivalent_wavevectors": 24, "frequency_cm-1": 24, "speed_km_per_s": 2.0, "lifetime_ps": 41, "percent_of_heat": 3.6}], "heat_capacity_weighted_anharmonic_linewidth_percent_of_frequency": 2.3, "cubic_forces_at_classical_thermal_displacements_percent_of_harmonic": 27, "four_phonon_percent_of_heat_carrying_phonons_scattering": 13, "tunnelling_percent_of_conductivity": 7}, "structure": {"cell": {"a": 10.609}, "sites": [["Ag", "4a", 0, 0, 0], ["Zn", "4c", 0.25, 0.25, 0.25], ["Cr", "16e", 0.6259, 0.6259, 0.6259], ["Se", "16e", 0.3844, 0.3844, 0.3844], ["Se", "16e", 0.8618, 0.8618, 0.8618]], "relaxed_in": "r²SCAN", "starting_structure": "a guess, made by putting other elements into another crystal's structure, and relaxing or resizing it with learned potentials"}, "ground_state": {"method": "r²SCAN", "program": "dft", "energy_above_hull_meV_per_atom": 6, "magnetic_order": "ferromagnetic"}, "notes_on_the_results": {"notes": ["Its phonons live so long that scattering by electrons, which is left out, may well dominate. So the conductivity may be several times too high, and fall too fast with temperature.", "The conductivity would be 15% higher without four-phonon scattering, and unchanged in the relaxation-time approximation.", "Our own correction for the longest sound waves, which phono3py's mesh samples poorly, gives 14% of the conductivity.", "The grains' walls are taken to scatter every phonon. The conductivity in grains includes 0.20 W/(m K) of tunnelling, which was calculated again with the walls' scattering added to the modes' widths.", "Tunnelling isn't calculated again for the mean values without four-phonon scattering and with one isotope of each element, but is held at 0.21 W/(m K).", "By the fitted force constants, the lowest optical mode at Γ is 78 cm⁻¹, with 57% of its kinetic energy on Ag and 34% on Se (22% on Se2 and 12% on Se1); and the lowest mode of the waves that double the cell, at L, is 44 cm⁻¹, moving the atoms mostly across the wavevector, with 62% of its kinetic energy on Se (36% on Se2 and 26% on Se1), 21% on Cr and 15% on Ag. A mode can be low because its atoms are heavy, so these shares needn't show which atom is held most loosely.", "A separate calculation of its harmonic spectrum, by frozen waves, found no imaginary mode at its own wavevectors.", "The remaining notes are on the crystal's structure and ground state.", "The ground state's Fermi level lies about 0.3 eV below a gap of about 0.8 eV, with 1 hole between them for every 14 atoms."]}, "run_times": {"this_property": ["Drawing of randomly displaced supercells: 1 s on 4 vCPUs (AMD EPYC).", "r²SCAN single point, 60 runs (spin-polarised): from 61 s (42 atoms, 24 k-points) to 3.0 min (70 atoms, 30 k-points) on 16 vCPUs (AMD EPYC), summing to 1.8 h.", "phono3py and FourPhonon, phonon Boltzmann transport with three-phonon scattering and randomly sampled four-phonon processes, after a fit of force constants to given forces (14 atoms, 729 three-phonon q-points): 2.7 min on 16 vCPUs (AMD EPYC).", "Together these used 29 vCPU-hours."]}}